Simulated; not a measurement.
{"material": "amorphous Si₉₅Na₅ oxide", "family": "silicate glasses and oxynitrides", "design": {"base": "Si", "second": "Na", "second_percent": 5, "third": null, "third_percent": 0, "fourth": null, "fourth_percent": 0, "nitrogen": 0}, "nominal_atomic_percent": {"Na": 1.71, "O": 65.81, "Si": 32.48}, "method": "The learned potential PET-MAD-S 1.6 cooled 6 melts of about 100 atoms (starting temperature 4300 to 4500 K) at 94 to 99 K/ps, with its pressure corrected to DFT's, to 45% of their starting temperature, and then to 300 K in a few ps. r²SCAN+rVV10 then relaxed each glass's atoms and volume at 0 K. Springs kept the hot anions from pairing. So fast a quench leaves more disorder than a real glass has, and the composition may really crystallise or unmix. VASP then calculated the cells in r²SCAN+rVV10 at one k-point, without spin. A cell counts as relaxed if no force is over 0.15 eV/Å. A learned potential proposes how the ions follow a strain or a field, and directions in which it slides are pinned. That can leave one cell's modulus a fifth too high. The moduli are Voigt's averages, an upper bound. Neighbours are counted within 1.32 times the cation's usual distance to its three nearest anions, and their means are over the cations. The mean bond length averages each kind of bond's median. The formation energy is from the elements' crystals and molecules, whose runs had their own cutoff and k-meshes, with no correction. The electrons' responses are plain r²SCAN's. The spectrum is of independent electrons on a finer mesh, with the empty bands raised by HSE06's shift. Tauc's line is fitted where α is 30,000 to 200,000 per cm, and no gap is given where it ends well below the cells' lowest transitions. The index is at 633 nm, from ε∞ in a finite field, with that spectrum's dispersion.", "check_against_measurements": {"summary": "Against measurements on dense films and bulk glasses of oxides and oxynitrides, this method's mean error, and its root-mean-square error in a change, were: density 1% low and 5% (45 cases); Young's modulus 18% low and 21% (29 cases); index 1% high and 3% (34 cases); dielectric constant κ 3% low and 37% (76 cases); Tauc gap 13% low and 23% (31 cases, and 1 with no value). Over amorphous materials of all sorts, they were 1% high and 2% for 50 bond lengths, and 1% high and 13% for 53 coordination numbers. No formation energy or thermal conductivity was compared.", "properties": {"density": {"bar": "met", "least_change_taken_as_resolved": "12%"}, "Young's modulus": {"bar": "missed, with an error in a change of 21% (23% among films), against a bar of 11% and 64% for predicting no change", "least_change_taken_as_resolved": "26%"}, "refractive index": {"bar": "missed, with an error in a change of 4.1% among films, against a bar of 3.5% and 19% for predicting no change", "least_change_taken_as_resolved": "7%"}, "dielectric constant κ": {"bar": "missed, with an error in a change of 37% (45% among films), against a bar of 15% and 90% for predicting no change", "least_change_taken_as_resolved": "57%"}, "Tauc gap": {"bar": "missed, with an error in a change of 23%, against a bar of 9% and 39% for predicting no change", "least_change_taken_as_resolved": "26%"}, "mean bond length": {"bar": "missed, with an error in a change of 2.7% among films, against a bar of 2% and 22% for predicting no change", "least_change_taken_as_resolved": "4%"}, "mean coordination number": {"bar": "missed, with an error in a change of 13% (15% among films), against a bar of 10% and 69% for predicting no change", "least_change_taken_as_resolved": "17%"}}}, "density_g_per_cm3": {"mean": 2.316, "standard_error": 0.037, "cells": 6}, "youngs_modulus_gpa": {"mean": 67.577, "standard_error": 3.485, "cells": 6}, "refractive_index": {"mean": 1.488, "standard_error": 0.011, "cells": 4}, "static_dielectric_constant": {"mean": 4.262, "standard_error": 0.136, "cells": 4}, "tauc_gap_ev": {"mean": 7.664, "standard_error": 0.097, "cells": 4}, "mean_coordination": {"mean": 4.059, "standard_error": 0.02, "cells": 6}, "mean_bond_length_angstrom": {"mean": 1.673, "standard_error": 0.01, "cells": 6}, "formation_energy_ev_per_atom": {"mean": -2.953, "standard_error": 0.003, "cells": 6}, "reuss_lower_bound_on_youngs_modulus_gpa": 61.429, "neighbours": {"Na": {"O": {"number": 5.0, "median_distance_angstrom": 2.48}}, "O": {"Na": {"number": 0.127, "median_distance_angstrom": 2.48}, "Si": {"number": 1.98, "median_distance_angstrom": 1.622}}, "Si": {"O": {"number": 4.01, "median_distance_angstrom": 1.622}}}, "spectrum": {"note": "Near and below the gap it includes the defect states that so fast a quench leaves.", "photon_energy_ev": [6.7, 7.2, 7.7, 8.2, 8.7, 9.2, 9.7, 10.2, 10.7], "epsilon_2": [0.019, 0.032, 0.047, 0.094, 0.184, 0.35, 0.674, 0.905, 1.237]}, "notes_on_the_results": {"remarks": ["HSE06's highest filled and lowest empty levels at Γ, which may be a defect's, lie 5.46, 5.25, 5.29, 5.07 eV apart in the cells. It puts the six levels on each side of the gap 1.11 eV further apart, on average, than r²SCAN does.", "Tauc's line is fitted to the cells' mean r²SCAN spectrum of independent electrons, raised by that much, where α is 30,000 to 200,000 cm⁻¹. α first reaches 10,000 cm⁻¹ at 7.50 eV and 100,000 cm⁻¹ at 9.25 eV.", "The cells' own indices are 1.504, 1.461, 1.480, 1.506, and those cells' mean density is 2.344 g/cm³."]}, "run_times": ["melt and quench on the learned potential PET-MAD-S 1.6 (with VASP's single points, to correct its pressure), 4 runs (99 to 102 atoms): 4,006 to 8,497 s each on 4 vCPUs (AMD EPYC, Intel Xeon).", "r²SCAN+rVV10 relaxation in VASP, 6 runs (99 to 102 atoms): 302 to 2,303 s each on 16 vCPUs (AMD EPYC, Intel Xeon).", "r²SCAN response to a field in VASP, 4 runs (99 to 102 atoms): 819 to 1,619 s each on 16 vCPUs (AMD EPYC, Intel Xeon).", "r²SCAN response to a field in VASP (again, by damped steps, as the Born charges had missed their sum rule), 3 runs (99 to 102 atoms): 1,059 to 3,161 s each on 16 vCPUs (AMD EPYC, Intel Xeon).", "r²SCAN+rVV10 force constants in VASP, 4 runs (99 to 102 atoms): 757 to 1,441 s each on 16 vCPUs (AMD EPYC).", "r²SCAN+rVV10 elastic constants in VASP, 6 runs (99 to 102 atoms): 1,124 to 2,018 s each on 16 vCPUs (AMD EPYC, Intel Xeon).", "HSE06 levels in VASP, 4 runs (99 to 102 atoms): 102 to 209 s each on 16 vCPUs (AMD EPYC).", "r²SCAN optical spectrum in VASP, 4 runs (99 to 102 atoms): 504 to 681 s each on 16 vCPUs (AMD EPYC, Intel Xeon).", "melt and quench on the learned potential PET-MAD-S 1.6, 2 runs (99 atoms): 2,858 to 9,451 s each on 4 vCPUs (AMD EPYC, Intel Xeon)."]}